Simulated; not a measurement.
{"formula": "C10H7CuN7O", "space_group": "P-1", "property": "electric field gradients and quadrupole couplings", "method": {"name": "r²SCAN+rVV10", "program": "dft", "known_error": "In our tests on 74 crystals, none a known magnet or with a U, 83 quadrupole couplings lay typically 10% from the measured ones, but small ones can be far off, and in four salts with nearly degenerate d orbitals Fe's Mössbauer splittings were mostly 1.6 to 3 times too large."}, "notes": ["The gradients are for atoms at rest. Vzz is the tensor's principal value of largest size. A coupling is the size of eQVzz/h, for the isotope's tabulated quadrupole moment Q (Stone, IAEA, INDC(NDS)-0833, 2021). A site's number counts its element's sites in the structure's order.", "The gradients are those of the magnetic state, whose order, uneven filling of the orbitals or slight distortion can give a site a gradient or an asymmetry that the structure's symmetry forbids. Where it makes a site's atoms differ, the largest is given. An NQR line leaves out the hyperfine field of that order, which would split it.", "Our tests had no ²H, and no ¹⁴N in a molecule. Where water or a CH₃, NH₃ or NH₄ group turns, a measured coupling is an average, and can be far smaller.", "The remaining notes are on the crystal's structure and ground state.", "Without a U, the gap in r²SCAN+rVV10 of a compound with moments on an open d shell can be several times too narrow.", "r²SCAN+rVV10 can choose the wrong magnetic order, or give one to a crystal that really has none."], "caution": "Some of these results are doubtful; see the notes after them.", "structure": {"cell": {"a": 7.018, "b": 7.302, "c": 11.305, "alpha": 80.91, "beta": 92.61, "gamma": 74.01}, "sites": [["Cu", "2i", 0.2305, 0.3959, 0.2305], ["C", "2i", 0.0579, 0.714, 0.5912], ["C", "2i", 0.0697, 0.2868, 0.9518], ["C", "2i", 0.2511, 0.646, 0.4386], ["C", "2i", 0.2028, 0.9816, 0.7542], ["C", "2i", 0.2072, 0.1534, 0.6833], ["C", "2i", 0.2727, -0.004, 0.0557], ["C", "2i", 0.3705, 0.8235, 0.7686], ["C", "2i", 0.3789, 0.6278, 0.8352], ["C", "2i", 0.3778, 0.1625, 0.6283], ["C", "2i", 0.4576, -0.0013, 0.3494], ["O", "2i", 0.4197, 0.466, 0.1177], ["N", "2i", 0.0167, 0.5925, 0.128], ["N", "2i", 0.0565, 0.3018, 0.3388], ["N", "2i", 0.1562, 0.1698, 0.0482], ["N", "2i", 0.1862, 0.7484, 0.5199], ["N", "2i", 0.3188, 0.5655, 0.3619], ["N", "2i", 0.3795, 0.8384, 0.0762], ["N", "2i", 0.4617, 0.1637, 0.2804], ["H", "2i", 0.0717, 0.9681, 0.7979], ["H", "2i", 0.0794, 0.2798, 0.6733], ["H", "2i", 0.2811, 0.6368, 0.9078], ["H", "2i", 0.3184, 0.9989, 0.3869], ["H", "2i", 0.3316, 0.5436, 0.7734], ["H", "2i", 0.4014, 0.6107, 0.1023], ["H", "2i", 0.3864, 0.2926, 0.5708]], "relaxed_in": "r²SCAN+rVV10", "starting_structure": "a measured one from the Crystallography Open Database"}, "values": {"sites": {"Cu": {"Vzz_1e21_V_per_m2": -15.0, "asymmetry": 0.25, "Vzz_axis": "at 79° to its shortest bond (to N)", "isotope": "63Cu", "quadrupole_coupling_size_MHz": 80.0, "highest_NQR_line_MHz": 40.4}, "C1": {"Vzz_1e21_V_per_m2": -2.7, "asymmetry": 0.23}, "C2": {"Vzz_1e21_V_per_m2": -2.76, "asymmetry": 0.17}, "C3": {"Vzz_1e21_V_per_m2": -2.55, "asymmetry": 0.13}, "C4": {"Vzz_1e21_V_per_m2": 2.69, "asymmetry": 0.16}, "C5": {"Vzz_1e21_V_per_m2": 4.03, "asymmetry": 0.04}, "C6": {"Vzz_1e21_V_per_m2": -2.61, "asymmetry": 0.05}, "C7": {"Vzz_1e21_V_per_m2": 2.72, "asymmetry": 0.95}, "C8": {"Vzz_1e21_V_per_m2": 4.06, "asymmetry": 0.27}, "C9": {"Vzz_1e21_V_per_m2": 2.97, "asymmetry": 0.08}, "C10": {"Vzz_1e21_V_per_m2": 3.09, "asymmetry": 0.94}, "O": {"Vzz_1e21_V_per_m2": -14.1, "asymmetry": 0.96, "isotope": "17O", "quadrupole_coupling_size_MHz": 8.71, "highest_NQR_line_MHz": 2.32}, "N1": {"Vzz_1e21_V_per_m2": 1.93, "asymmetry": 0.61, "isotope": "14N", "quadrupole_coupling_size_MHz": 0.955, "highest_NQR_line_MHz": 0.862}, "N2": {"Vzz_1e21_V_per_m2": 2.06, "asymmetry": 0.41, "isotope": "14N", "quadrupole_coupling_size_MHz": 1.02, "highest_NQR_line_MHz": 0.869}, "N3": {"Vzz_1e21_V_per_m2": 7.96, "asymmetry": 0.4, "isotope": "14N", "quadrupole_coupling_size_MHz": 3.94, "highest_NQR_line_MHz": 3.35}, "N4": {"Vzz_1e21_V_per_m2": 7.95, "asymmetry": 0.41, "isotope": "14N", "quadrupole_coupling_size_MHz": 3.93, "highest_NQR_line_MHz": 3.35}, "N5": {"Vzz_1e21_V_per_m2": -3.63, "asymmetry": 0.58, "isotope": "14N", "quadrupole_coupling_size_MHz": 1.79, "highest_NQR_line_MHz": 1.6}, "N6": {"Vzz_1e21_V_per_m2": -3.41, "asymmetry": 0.65, "isotope": "14N", "quadrupole_coupling_size_MHz": 1.69, "highest_NQR_line_MHz": 1.54}, "N7": {"Vzz_1e21_V_per_m2": -5.19, "asymmetry": 0.09, "isotope": "14N", "quadrupole_coupling_size_MHz": 2.56, "highest_NQR_line_MHz": 1.98}, "H1": {"Vzz_1e21_V_per_m2": 2.83, "asymmetry": 0.06, "isotope": "2H", "quadrupole_coupling_size_MHz": 0.196, "highest_NQR_line_MHz": 0.15}, "H2": {"Vzz_1e21_V_per_m2": 2.84, "asymmetry": 0.04, "isotope": "2H", "quadrupole_coupling_size_MHz": 0.196, "highest_NQR_line_MHz": 0.149}, "H3": {"Vzz_1e21_V_per_m2": 2.69, "asymmetry": 0.08, "isotope": "2H", "quadrupole_coupling_size_MHz": 0.186, "highest_NQR_line_MHz": 0.143}, "H4": {"Vzz_1e21_V_per_m2": 2.79, "asymmetry": 0.07, "isotope": "2H", "quadrupole_coupling_size_MHz": 0.193, "highest_NQR_line_MHz": 0.148}, "H5": {"Vzz_1e21_V_per_m2": 2.62, "asymmetry": 0.08, "isotope": "2H", "quadrupole_coupling_size_MHz": 0.181, "highest_NQR_line_MHz": 0.14}, "H6": {"Vzz_1e21_V_per_m2": 2.26, "asymmetry": 0.19, "isotope": "2H", "quadrupole_coupling_size_MHz": 0.156, "highest_NQR_line_MHz": 0.124}, "H7": {"Vzz_1e21_V_per_m2": 2.87, "asymmetry": 0.08, "isotope": "2H", "quadrupole_coupling_size_MHz": 0.198, "highest_NQR_line_MHz": 0.153}}}, "ground_state": {"method": "r²SCAN+rVV10", "program": "dft", "energy_above_hull_meV_per_atom": 313, "magnetic_order": "antiferromagnetic", "kind_of_order_is_decided_in_this_method": false}, "notes_on_the_results": {"notes": ["By Löwdin's projections, Cu's d orbitals hold 9.25 electrons, and dxy + dx²−y² − (dxz + dyz)/2 − dz² is −0.62, with z along the axis of Vzz. These counts move charge from anions to cations, so they compare only between sites with like neighbours, and to about 0.03 electron. A positive imbalance makes Vzz more positive, but uneven p orbitals, which aren't counted, often outweigh it.", "Where the asymmetry is near 1, Vzz's sign and axis say little.", "The remaining notes are on the crystal's structure and ground state.", "Its volume ends 8% smaller than in the measured structure from which it began. The calculation leaves out thermal and zero-point expansion.", "The magnetic order is undecided, since the lowest states are too close to rank with confidence.", "The gap depends on the order: in r²SCAN+rVV10 and on the same k-points, another state, with a net moment of 1.0 μB per formula unit, has a gap that is 0.10 eV narrower."]}, "run_times": {"this_property": ["r²SCAN+rVV10 single point with electric field gradients (52 atoms, 80 k-points, spin-polarised): 2.6 min on 16 vCPUs (AMD EPYC).", "r²SCAN+rVV10 single point (52 atoms, 80 k-points, spin-polarised): 4.3 min on 16 vCPUs (AMD EPYC).", "Together these used 1.8 vCPU-hours."]}}